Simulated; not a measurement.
{"formula": "Lu3TaO7", "space_group": "Pnma", "property": "refractive index and optical absorption", "method": {"name": "r²SCAN by independent particles, moved to HSE06's gap, without excitons, local fields, phonons or spin–orbit coupling", "program": "dft", "known_error": "In our tests on 54 crystals with direct gaps over 1.2 eV, it missed the refractive index measured below the gap by 3% on average, while Abbe numbers were about a quarter too high, and absorption near the edge was often only half the measured."}, "notes": ["r²SCAN puts lutetium's filled 4f level too high, so it may form the valence top here or mix into it, where a real crystal's doesn't.", "The onsets share the error of HSE06's gap. In our tests on 35 oxides of early transition metals to which it gave over 4 eV, HSE06's gap was always wider than the measured one, mostly an edge of absorption, by 1.0 eV on average.", "The remaining notes are on the crystal's structure and ground state.", "In a wide-gap oxide of Ti, V, Nb, Ta, Mo or W, the gap in r²SCAN is typically 0 to 15% below the measured edge of absorption, by our tests.", "With spin–orbit coupling a gap in r²SCAN is usually too narrow, so it needn't be nearer the real one than the gap without."], "caution": "The crystal's structure or ground state is in some doubt; see the notes after the results.", "values": {"refractive_index_at_long_wavelengths": 2.02, "electronic_permittivity": 4.1, "refractive_index_at_589_nm": 2.06, "refractive_index_at_589_nm_by_polarisation": {"along a": 2.03, "along b": 2.08, "along c": 2.06}, "birefringence_at_long_wavelengths": 0.05, "birefringence_at_589_nm": 0.056, "abbe_number": 42, "onset_of_direct_absorption_at_1_per_μm_eV": 5.42, "onset_above_band_gap_eV": 0.27, "onset_of_direct_absorption_at_10_per_μm_eV": 5.93, "direct_absorption_at_589_nm_per_μm": 0, "efficiency_of_an_ideal_solar_cell_0.5_μm_thick_by_direct_absorption_percent": 0.0}, "structure": {"cell": {"a": 7.274, "b": 10.344, "c": 7.428}, "sites": [["Lu", "4c", 0.0177, 0.25, 0.2015], ["Lu", "8d", 0.2483, 0.021, 0.5322], ["Ta", "4c", 0.0024, 0.25, 0.7496], ["O", "4c", 0.2489, 0.25, 0.6552], ["O", "8d", 0.0401, 0.1239, 0.9558], ["O", "8d", 0.0433, 0.6082, 0.4098], ["O", "8d", 0.2405, 0.6158, 0.7681]], "relaxed_in": "r²SCAN", "starting_structure": "a calculated one from the Materials Project"}, "ground_state": {"method": "r²SCAN", "program": "dft", "energy_above_hull_meV_per_atom": 31, "magnetic_order": "none"}, "notes_on_the_results": {"notes": ["Every transition is moved up by 1.22 eV, which makes the least direct gap 5.16 eV, as in HSE06. That is also its band gap, to within 0.02 eV.", "The transition across r²SCAN's least direct gap, at Γ, is weak: its Kane energy 2|p|²/m is 0.03 eV, as a mean over polarisations (0.09 along a, 0.00 along b and 0.00 along c). That is summed over the 2 transitions within about 0.03 eV of the lowest. The first transition at that point whose mean Kane energy is 1 eV or more lies 0.75 eV higher.", "Some polarisation reaches 1 per μm at 5.31 eV, and at 5.50 eV all of them do, a spread of 0.19 eV. By axis, it is first reached at 5.31 eV along a, 5.42 eV along b and 5.44 eV along c.", "Up to 12 eV, the mean ε₂, smoothed by 0.1 eV, has peaks of 5.0 at 9.1 eV and 5.4 at 10.8 eV.", "The remaining notes are on the crystal's structure and ground state.", "Another structure of this formula, one built by analogy with a form of Er₃TaO₇, in space group P-1, lies 22 meV per atom below the crystal.", "The ground state's band edges weren't searched for again with spin–orbit coupling, so its gap with that may be too wide."]}, "run_times": {"this_property": ["HSE06 single point with band energies (44 atoms, 12 k-points, bands at 7 k-points): 65 s on 32 vCPUs (Intel Xeon).", "r²SCAN single point with independent-particle optics (44 atoms, 36 k-points, 18-point k-mesh for the optics, 464 bands, k·p interpolation between the k-points): 4.0 min on 16 vCPUs (Intel Xeon).", "r²SCAN single point with independent-particle optics (44 atoms, 36 k-points, 1 k-point for the optics, 153 empty bands): 73 s on 16 vCPUs (Intel Xeon).", "Together these used 2.0 vCPU-hours."]}}